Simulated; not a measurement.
{"material": "Ni(111) on O-ended PdCoO₂(0001) (delafossite structure)", "family": "metal films on metallic oxides", "design": {"metal": "Ni(111)", "substrate": "PdCoO2(0001):O"}, "interface": "Ni(111) on O-ended PdCoO₂(0001) (delafossite structure)", "metal_structure": "fcc", "model": "A clean film on a clean face, at 0 K. It is strained to a common cell with at least six of its atoms to a layer, and never to a smaller one or a multiple of that, even where the two lattices match, so it usually meets the face at many different sites. The work of adhesion is the work to part them, or twice the metal's surface energy if that is less. The contact angle follows from it by the Young–Dupré equation.", "method": "r²SCAN+rVV10 with PAW at 450 eV, in the DFT code. The learned potential PET-MAD searched for the face's reconstruction and the film's placing, and DFT relaxed the lowest that it found, with the ceramic's lower half held and the film's outer layers rigid. There is no dipole correction. Each material's crystal and surface energy, and an insulator's band edges, were calculated once beforehand, and aren't among this design's timed runs.", "check_against_measurements": {"summary": "No measurement of wetting was found for these crystals, so the values are unchecked. On insulating oxides and halides, the same method's changes were 0.73 J/m² off, against 0.84 for predicting none.", "properties": {}}, "warnings": ["This face's ending names its highest atoms, or an ionic crystal's highest cation, which needn't make up its whole outer plane.", "The pair was screened for reactions by a potential with no spin, which can miss this metal's."], "caution": "Some of these results are doubtful; see the notes after them.", "work_of_adhesion_J_per_m2": 3.33, "work_to_part_J_per_m2": 3.33, "work_to_part_before_sides_relax_J_per_m2": 3.74, "work_to_part_by_PET_MAD_J_per_m2": 2.55, "given_back_as_sides_relax_J_per_m2": {"film": 0.09, "ceramic": 0.32}, "contact_angle_degrees": 70, "metal_surface_energy_J_per_m2": 2.47, "ceramic_surface_energy_mean_of_both_faces_J_per_m2": 2.5, "first_layer_above_highest_ceramic_atom_angstrom": 1.83, "first_layer_to_nearest_ceramic_atom": {"Ni–Pd": {"least_angstrom": 5.85, "mean_angstrom": 5.91, "film_atoms": 9, "film_atoms_near_the_least": 9, "near_means_within_angstrom": 0.35}, "Ni–O": {"least_angstrom": 1.89, "mean_angstrom": 2.08, "film_atoms": 9, "film_atoms_near_the_least": 7, "near_means_within_angstrom": 0.35}, "Ni–Co": {"least_angstrom": 2.86, "mean_angstrom": 3.06, "film_atoms": 9, "film_atoms_near_the_least": 7, "near_means_within_angstrom": 0.35}}, "in_the_top_angstrom_of_a_cell_of_the_bare_face": "1 O and 1 Co", "area_angstrom2": 48.0, "film_principal_strains": [0.0124, 0.0124], "angle_as_laid_between_film_shortest_in_plane_bond_and_face_shortest_repeat_degrees": 19.1, "k_mesh": [4, 4, 1], "crystals": ["PdCoO₂ is indexed in R-3m, with a = 2.814 Å, c = 17.721 Å, as DFT relaxed it. It started from the Materials Project's entry mp-18919, which PET-MAD relaxed first."], "structure_relaxed_by_PET_MAD": {"cell_angstrom": [[-7.034, 2.437, 0.0], [1.407, -7.31, 0.0], [0.0, 0.0, 28.67]], "elements": ["Pd", "Pd", "Pd", "Pd", "Pd", "Pd", "Pd", "O", "O", "O", "O", "O", "O", "O", "Co", "Co", "Co", "Co", "Co", "Co", "Co", "O", "O", "O", "O", "O", "O", "O", "Pd", "Pd", "Pd", "Pd", "Pd", "Pd", "Pd", "O", "O", "O", "O", "O", "O", "O", "Co", "Co", "Co", "Co", "Co", "Co", "Co", "O", "O", "O", "O", "O", "O", "O", "Ni", "Ni", "Ni", "Ni", "Ni", "Ni", "Ni", "Ni", "Ni", "Ni", "Ni", "Ni", "Ni", "Ni", "Ni", "Ni", "Ni", "Ni", "Ni", "Ni", "Ni", "Ni", "Ni", "Ni", "Ni", "Ni", "Ni", "Ni", "Ni", "Ni", "Ni", "Ni", "Ni", "Ni", "Ni", "Ni"], "positions_angstrom": [[-1.404, -4.057, 5.5], [-2.811, -1.62, 5.5], [-4.218, 0.816, 5.5], [-5.625, -1.62, 5.5], [0.003, -1.62, 5.5], [0.003, -6.494, 5.5], [-4.218, -4.057, 5.5], [-1.406, -4.061, 7.548], [-2.813, -1.624, 7.548], [-4.22, 0.813, 7.548], [-5.627, -1.624, 7.548], [0.0, -1.624, 7.548], [0.0, -6.498, 7.548], [-4.22, -4.061, 7.548], [-2.813, -4.873, 8.507], [-4.22, -2.436, 8.507], [-5.627, 0.0, 8.507], [0.0, -4.873, 8.507], [-1.406, -2.436, 8.507], [-2.813, 0.0, 8.507], [-5.627, -4.873, 8.507], [-2.814, -3.249, 9.472], [-4.221, -0.812, 9.472], [-5.627, 1.624, 9.472], [-0.0, -3.249, 9.472], [-1.407, -0.812, 9.472], [-1.407, -5.686, 9.472], [-5.627, -3.249, 9.472], [-2.813, -3.26, 11.459], [-4.23, -0.832, 11.468], [-5.638, 1.618, 11.458], [0.002, -3.26, 11.469], [-1.414, -0.824, 11.467], [-1.415, -5.704, 11.458], [-5.639, -3.254, 11.469], [-2.812, -3.269, 13.445], [-4.242, -0.849, 13.47], [-5.65, 1.615, 13.443], [0.005, -3.271, 13.47], [-1.421, -0.834, 13.459], [-1.425, -5.721, 13.444], [-5.649, -3.256, 13.471], [-1.414, -4.095, 14.393], [-2.823, -1.653, 14.412], [-4.248, 0.789, 14.391], [-5.641, -1.647, 14.453], [-0.011, -1.639, 14.411], [-0.022, -6.522, 14.412], [-4.229, -4.072, 14.393], [-2.826, -4.897, 15.351], [-4.174, -2.469, 15.429], [-5.662, 0.035, 15.425], [-0.05, -4.942, 15.43], [-1.378, -2.494, 15.419], [-2.879, -0.04, 15.417], [-5.632, -4.844, 15.418], [-0.439, -5.57, 17.212], [-1.413, -0.847, 17.338], [-5.231, -4.241, 17.21], [-1.044, -3.156, 17.21], [-5.994, 0.66, 17.212], [-2.825, -4.907, 17.197], [-5.64, -1.666, 17.331], [-3.603, -0.015, 17.212], [-3.447, -2.508, 17.215], [-1.875, -5.979, 19.183], [-2.833, -1.163, 19.217], [0.424, -6.784, 19.218], [-2.382, -3.557, 19.184], [-0.444, -1.922, 19.218], [-4.226, -5.208, 19.182], [-0.045, -4.319, 19.21], [-5.109, -0.313, 19.211], [-4.734, -2.802, 19.212], [-4.703, 1.039, 21.169], [-4.234, -1.398, 21.169], [-2.358, 0.227, 21.169], [-3.765, -3.834, 21.169], [-1.889, -2.21, 21.169], [-0.014, -0.585, 21.169], [-1.42, -4.647, 21.169], [0.456, -3.022, 21.169], [0.924, -5.459, 21.169], [-0.482, -5.73, 23.17], [-1.42, -0.856, 23.17], [-5.172, -4.105, 23.17], [-0.951, -3.293, 23.17], [-6.11, 0.768, 23.17], [-2.827, -4.917, 23.17], [-5.641, -1.668, 23.17], [-3.765, -0.044, 23.17], [-3.296, -2.481, 23.17]]}, "structure_relaxed_by_DFT": {"cell_angstrom": [[-7.034, 2.437, 0.0], [1.407, -7.31, 0.0], [0.0, 0.0, 28.67]], "elements": ["Pd", "Pd", "Pd", "Pd", "Pd", "Pd", "Pd", "O", "O", "O", "O", "O", "O", "O", "Co", "Co", "Co", "Co", "Co", "Co", "Co", "O", "O", "O", "O", "O", "O", "O", "Pd", "Pd", "Pd", "Pd", "Pd", "Pd", "Pd", "O", "O", "O", "O", "O", "O", "O", "Co", "Co", "Co", "Co", "Co", "Co", "Co", "O", "O", "O", "O", "O", "O", "O", "Ni", "Ni", "Ni", "Ni", "Ni", "Ni", "Ni", "Ni", "Ni", "Ni", "Ni", "Ni", "Ni", "Ni", "Ni", "Ni", "Ni", "Ni", "Ni", "Ni", "Ni", "Ni", "Ni", "Ni", "Ni", "Ni", "Ni", "Ni", "Ni", "Ni", "Ni", "Ni", "Ni", "Ni", "Ni", "Ni"], "positions_angstrom": [[-1.404, -4.057, 5.5], [-2.811, -1.62, 5.5], [-4.218, 0.816, 5.5], [-5.625, -1.62, 5.5], [0.003, -1.62, 5.5], [0.003, -6.494, 5.5], [-4.218, -4.057, 5.5], [-1.406, -4.061, 7.548], [-2.813, -1.624, 7.548], [-4.22, 0.813, 7.548], [-5.627, -1.624, 7.548], [0.0, -1.624, 7.548], [0.0, -6.498, 7.548], [-4.22, -4.061, 7.548], [-2.813, -4.873, 8.507], [-4.22, -2.436, 8.507], [-5.627, 0.0, 8.507], [0.0, -4.873, 8.507], [-1.406, -2.436, 8.507], [-2.813, 0.0, 8.507], [-5.627, -4.873, 8.507], [-2.814, -3.249, 9.472], [-4.221, -0.812, 9.472], [-5.627, 1.624, 9.472], [0.0, -3.249, 9.472], [-1.407, -0.812, 9.472], [-1.407, -5.686, 9.472], [-5.627, -3.249, 9.472], [-2.81, -3.255, 11.463], [-4.227, -0.827, 11.47], [-5.633, 1.622, 11.462], [0.006, -3.255, 11.47], [-1.409, -0.818, 11.466], [-1.411, -5.697, 11.463], [-5.635, -3.248, 11.47], [-2.806, -3.259, 13.455], [-4.235, -0.84, 13.477], [-5.64, 1.618, 13.454], [0.012, -3.264, 13.478], [-1.412, -0.825, 13.466], [-1.414, -5.709, 13.456], [-5.639, -3.246, 13.477], [-1.409, -4.082, 14.411], [-2.817, -1.644, 14.421], [-4.232, 0.799, 14.409], [-5.632, -1.638, 14.453], [-0.0, -1.634, 14.42], [-0.01, -6.51, 14.421], [-4.22, -4.07, 14.408], [-2.819, -4.889, 15.368], [-4.179, -2.462, 15.433], [-5.648, 0.029, 15.432], [-0.035, -4.922, 15.438], [-1.379, -2.471, 15.434], [-2.856, -0.032, 15.432], [-5.627, -4.847, 15.427], [-0.44, -5.592, 17.252], [-1.422, -0.855, 17.32], [-5.228, -4.222, 17.254], [-1.019, -3.18, 17.253], [-6.012, 0.677, 17.252], [-2.824, -4.907, 17.254], [-5.638, -1.663, 17.31], [-3.633, -0.023, 17.255], [-3.428, -2.505, 17.252], [-1.879, -5.981, 19.235], [-2.824, -1.147, 19.251], [0.428, -6.795, 19.247], [-2.37, -3.55, 19.234], [-0.457, -1.912, 19.248], [-4.228, -5.192, 19.235], [-0.029, -4.33, 19.244], [-5.131, -0.312, 19.244], [-4.727, -2.777, 19.245], [-4.701, 1.044, 21.227], [-4.232, -1.392, 21.227], [-2.356, 0.232, 21.227], [-3.763, -3.829, 21.227], [-1.888, -2.204, 21.227], [-0.012, -0.58, 21.227], [-1.418, -4.641, 21.227], [0.457, -3.017, 21.227], [0.926, -5.453, 21.227], [-0.481, -5.724, 23.228], [-1.418, -0.851, 23.228], [-5.17, -4.1, 23.228], [-0.95, -3.288, 23.228], [-6.108, 0.774, 23.228], [-2.825, -4.912, 23.228], [-5.639, -1.663, 23.228], [-3.763, -0.038, 23.228], [-3.294, -2.475, 23.228]]}, "notes_on_the_results": {"known_limit": "There is no Hubbard U, and no spin unless the metal is a magnet, so the oxide's metal ions at the cut face may be poorly described. ", "warnings": ["Some of the ceramic's atoms have moments in the joined cell, so its bare slab was relaxed with spin too, from those moments. That lowered it by 0.37 J/m², with moments that ended at up to 0.52 μB. The work to part allows for this, though only roughly, since the two cells' moments needn't be arranged alike. The ceramic's surface energy doesn't."]}, "run_times": ["search of a film's placings with PET-MAD (92 atoms): 57 s on 16 vCPUs (Intel Xeon).", "r²SCAN+rVV10 relaxation of a slab, 6 runs (36 to 92 atoms): 51 to 655 s each on 16 vCPUs (AMD EPYC, Intel Xeon)."]}